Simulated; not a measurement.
{"formula": "YFe2Al2C", "space_group": "P4/mmm", "property": "plasma frequency and Fermi velocity", "method": {"name": "r²SCAN", "program": "The DFT code and BoltzTraP2 26.3.1", "known_error": "In our tests on 28 metals, its plasma frequencies missed the measured ones by 13% in the median and were mostly too high, most of all in the magnets Fe and FeSn, at 1.7 and 2.6 times the measured."}, "notes": ["BoltzTraP2 interpolated the bands from 1337 irreducible k-points. The sums over the Fermi surface are at 300 K, without spin–orbit coupling, averaged over magnetic domains. The plasma frequency is Drude's, unscreened. All electrons are taken to have one mean free path λ, which isn't calculated. Correlations that make electrons heavier are left out.", "These are the figures of the magnetic order that is given, and can change much with that order.", "The remaining notes are on the crystal's structure and ground state.", "r²SCAN puts the magnetic metals Cr, Fe and Co too low in energy beside many of their compounds, so one that has been made can seem unstable, most of all where that element is among its competing phases.", "r²SCAN can give a metal moments that are too large, or that the real one lacks, and can choose the wrong order."], "caution": "The crystal's structure or ground state is in some doubt; see the notes after the results.", "values": {"plasma_frequency_eV": 3.03, "rms_fermi_velocity_1e5_m_per_s": 3.61, "resistivity_times_mean_free_path_1e-16_ohm_m2": 20.8, "lowest_plasma_frequency_eV": 2.84, "highest_plasma_frequency_eV": 3.13, "resistivity_times_mean_free_path_along_best_axis_1e-16_ohm_m2": 20.0, "resistivity_times_mean_free_path_along_worst_axis_1e-16_ohm_m2": 22.7}, "structure": {"cell": {"a": 3.924, "c": 5.519}, "sites": [["Y", "1a", 0, 0, 0], ["Fe", "2e", 0, 0.5, 0.5], ["Al", "2h", 0.5, 0.5, 0.2316], ["C", "1b", 0, 0, 0.5]], "relaxed_in": "r²SCAN", "starting_structure": "a calculated one from the Alexandria database"}, "ground_state": {"method": "r²SCAN", "program": "dft", "energy_above_hull_meV_per_atom": 141, "magnetic_order": "antiferromagnetic"}, "notes_on_the_results": {"notes": ["The plasma frequency is 3.13 eV in the ab plane and 2.84 along c, with a root mean square of 3.03. On their own k-mesh, these sums have 0.38 states per eV and atom at the Fermi level.", "The resistivity times λ is 20.0 × 10⁻¹⁶ Ω m² in the ab plane and 22.7 along c, with a harmonic mean of 20.8.", "The remaining notes are on the crystal's structure and ground state.", "In its magnetic order, a distortion strains the crystal by up to 0.4%, which is averaged out in the structure that is given."]}, "run_times": {"this_property": ["r²SCAN single point with band energies, 8 runs (12 atoms, 600 k-points, spin-polarised): from 17 s (bands at 77 k-points) to 38 s (bands at 668 k-points) on 16 vCPUs (AMD EPYC), summing to 3.9 min.", "BoltzTraP2, band interpolation and Boltzmann transport, 4 runs (12 atoms): from 4 s (10 bands, 77 irreducible k-points) to 14 s (12 bands, 1,337 irreducible k-points) on 4 vCPUs (AMD EPYC), summing to 28 s.", "Together these used 65 vCPU-minutes."]}}